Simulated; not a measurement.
{"formula": "C4H2BrIN2", "space_group": "Pnma", "property": "refractive index and optical absorption", "method": {"name": "r²SCAN+rVV10 by independent particles, moved to HSE06's gap, without excitons, local fields, phonons or spin–orbit coupling", "program": "dft", "known_error": "In our tests on three crystals of molecules or rare-gas atoms the refractive index was 6 to 9% too high, partly because their relaxed cells are denser than the measured ones."}, "notes": ["Local fields, which are strong in a molecule or a molecular ion, would lower the index most along its bonds, and can halve the birefringence. If p, d or f levels of I form a band edge, spin–orbit coupling mixes them, which can brighten a weak or forbidden transition, though not one that parity forbids.", "The onsets rest on HSE06's gap, which is too narrow in such crystals, and leave out excitons, which lower a real edge and so take back much of that error, or reverse it. In our two tests, that gap lay 0.3 and 0.4 eV above the measured edge of absorption.", "The remaining notes are on the crystal's structure and ground state.", "In a crystal of molecules, the gap in r²SCAN+rVV10 was typically 35 to 45% narrower than by G₀W₀ in our tests."], "structure": {"cell": {"a": 6.054, "b": 6.48, "c": 15.994}, "sites": [["C", "4c", 0.0182, 0.25, 0.0053], ["C", "4c", 0.1177, 0.25, 0.9271], ["C", "4c", 0.3467, 0.25, 0.9234], ["C", "4c", 0.3556, 0.25, 0.0646], ["H", "4c", 0.3393, 0.25, 0.4883], ["H", "4c", 0.4357, 0.25, 0.8646], ["N", "4c", 0.1393, 0.25, 0.0752], ["N", "4c", 0.4671, 0.25, 0.9933], ["I", "4c", 0.0501, 0.25, 0.3257], ["Br", "4c", 0.4453, 0.25, 0.6707]], "relaxed_in": "r²SCAN+rVV10", "starting_structure": "a measured one from the Crystallography Open Database"}, "values": {"refractive_index_at_long_wavelengths": 1.92, "electronic_permittivity": 3.7, "refractive_index_at_589_nm": 1.99, "refractive_index_at_589_nm_by_polarisation": {"along a": 2.05, "along b": 1.69, "along c": 2.2}, "birefringence_at_long_wavelengths": 0.456, "birefringence_at_589_nm": 0.508, "abbe_number": 20, "onset_of_direct_absorption_at_1_per_μm_eV": 4.05, "onset_above_band_gap_eV": 0.17, "onset_of_direct_absorption_at_10_per_μm_eV": 4.17, "direct_absorption_at_589_nm_per_μm": 0, "efficiency_of_an_ideal_solar_cell_0.5_μm_thick_by_direct_absorption_percent": 0.0}, "ground_state": {"method": "r²SCAN+rVV10", "program": "dft", "energy_above_hull_meV_per_atom": 366, "magnetic_order": "none"}, "notes_on_the_results": {"notes": ["Every transition is moved up by 0.80 eV, which makes the least direct gap 4.05 eV, as in HSE06. The band gap in HSE06 is 3.87 eV, and without phonons nothing is absorbed between the two.", "The transition across r²SCAN+rVV10's least direct gap, at Γ, is weak: its Kane energy 2|p|²/m is 0.94 eV, as a mean over polarisations (0.94 along a, 0.00 along b and 1.9 along c). That is summed over the 3 transitions within about 0.03 eV of the lowest. The first transition at that point whose mean Kane energy is 1 eV or more lies 0.80 eV higher.", "The polarisations' onsets lie close together: their spread, from where one reaches 1 per μm to where all do, is 0.06 eV.", "Up to 11 eV, the mean ε₂, smoothed by 0.1 eV, has peaks of 5.0 at 4.9 eV, 5.7 at 7.5 eV and 4.3 at 9.8 eV.", "The remaining notes are on the crystal's structure and ground state.", "Its volume ends 6% smaller than in the measured structure from which it began. The calculation leaves out thermal and zero-point expansion."]}, "run_times": {"this_property": ["HSE06 single point with band energies (40 atoms, 12 k-points, bands at 9 k-points): 24 s on 16 vCPUs (AMD EPYC).", "r²SCAN+rVV10 single point with independent-particle optics (40 atoms, 32 k-points, 16-point k-mesh for the optics, 233 bands, k·p interpolation between the k-points): 40 s on 16 vCPUs (AMD EPYC).", "r²SCAN+rVV10 single point with independent-particle optics (40 atoms, 32 k-points, 1 k-point for the optics, 65 empty bands): 44 s on 16 vCPUs (Intel Xeon).", "Together these used 29 vCPU-minutes."]}}